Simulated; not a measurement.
{"formula": "Y4CuAu3", "space_group": "Pmm2", "property": "orbital make-up of the electronic states", "method": {"name": "r²SCAN, with Löwdin's projections of the states", "program": "our DFT code", "known_error": "In our tests on 61 crystals, our DFT code and VASP agreed within 0.05 eV on a centre and 1 point on a share nine times in ten, but another choice of orbitals often changes a share by 10 to 60% of itself, and typically moves a centre by 0.1 eV, or by 0.3 for an early metal's d and 0.7 for a metal's p."}, "notes": ["Our DFT code projects the states on free atoms' orbitals, made orthogonal by Löwdin's method, and our own script averages over energy, so counts and shares are approximate.", "A shell's centre is the mean energy of the middle 80% of its filled states, over all its element's atoms, and its marks are the means around their 10% and 90% points. Its count includes its share of the bonds, so a formally empty shell has one too.", "Energies are from the Fermi level, and states are counted down to −12 eV, or −17 for Y 4d. A shell may have gaps between its marks, so its centre is a mean and needn't be a level. Weight in a distant band can pull a mark far out, and the centre too.", "Densities of states are of both spins, and are converged to about 5%, except beside narrow peaks and in dips. Those at the Fermi level are averaged over about 0.1 eV, so beside a steep edge they take in its tail.", "The rest of the states lies in shells that aren't named, such as most elements' outer s, or in no orbital, as between the atoms. Most metals' empty p shells aren't projected on, so their neighbours' counts and shares take in part of that weight.", "The d shell of Y is wide enough to take in part of the neighbours' states, so its weight in the filled states and at the Fermi level can be too high.", "These states are calculated without spin–orbit coupling, which would split Au 5d."], "structure": {"cell": {"a": 3.737, "b": 4.603, "c": 10.835}, "sites": [["Y", "1a", 0, 0, 0], ["Y", "1b", 0, 0.5, 0.2827], ["Y", "1c", 0.5, 0, 0.508], ["Y", "1d", 0.5, 0.5, 0.7793], ["Cu", "1a", 0, 0, 0.7217], ["Au", "1b", 0, 0.5, 0.5647], ["Au", "1c", 0.5, 0, 0.2306], ["Au", "1d", 0.5, 0.5, 0.0549]], "relaxed_in": "r²SCAN", "starting_structure": "a calculated one from the Alexandria database"}, "values": {"filled_shells": {"Y 4d": {"electrons_per_atom": 2.1, "centre_eV": -2.23, "lower_mark_eV": -5.7, "upper_mark_eV": -0.2}, "Cu 3d": {"electrons_per_atom": 9.7, "centre_eV": -3.17, "lower_mark_eV": -3.6, "upper_mark_eV": -2.9}, "Au 5d": {"electrons_per_atom": 9.5, "centre_eV": -5.27, "lower_mark_eV": -6.0, "upper_mark_eV": -4.3}}, "states_at_the_fermi_level_per_eV_per_atom": 0.72, "mean_states_per_eV_per_atom_in_ranges_from_the_fermi_level": {"−1.5 to 0 eV": 0.57, "−0.3 to 0 eV": 0.68, "0 to 0.3 eV": 0.75, "0 to 1.5 eV": 0.88}, "shares_at_the_fermi_level_percent": {"Y 4d": 68, "Au 5d": 2, "Cu 3d": 1, "the rest": 29}, "states_at_the_fermi_level_per_eV_per_atom_of_its_element": {"Y 4d": 0.99, "Cu 3d": 0.051, "Au 5d": 0.044}}, "ground_state": {"method": "r²SCAN", "program": "our DFT code", "energy_above_hull_meV_per_atom": 5, "magnetic_order": "none"}, "notes_on_the_results": {"notes": ["Within 1.5 eV of the Fermi level the density of states, per eV and atom and averaged over about 0.1 eV, is highest (1.07) at +1.30 eV. Within 1.5 eV of the Fermi level it is lowest (0.31) at the lower end of that range."]}, "run_times": {"this_property": ["Our DFT code, r²SCAN single point with density of states (8 atoms, 320 k-points, 1,512-point k-mesh for the density of states): 58 s on 16 vCPUs (AMD EPYC)."]}}